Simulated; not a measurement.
{"formula": "Li2TlLaBr6", "space_group": "R3", "property": "relaxed structure and formation energy", "method": {"name": "r²SCAN+rVV10", "program": "our DFT code"}, "notes": ["A learned potential took the relaxation's first steps, and DFT finished it. No distortion of lower symmetry was looked for, except any that an order of spins or orbitals brings, so the crystal may be unstable against one.", "The values with spin–orbit coupling rest on a further run, with no atom moved. All the others leave it out. In our tests on six compounds, our DFT code and VASP differed by 0.01 eV per atom on average in the coupling's effect on the formation energy.", "The hull is built from a list of measured and predicted phases of these elements, in the same method. Most of those were relaxed by a learned potential and then loosely by DFT, which in a few left the potential's cell as it was.", "Without spin–orbit coupling, which lowers free atoms of Tl, Pb, Bi and Po, the cohesive energy is too high.", "A label such as Li1 counts that element's sites, in the structure's order.", "Our list of phases has no other structure of this formula, so none was compared.", "Without spin–orbit coupling, the gap in r²SCAN+rVV10 of a halide of Tl or Pb is typically about 10% too narrow.", "With spin–orbit coupling a gap in r²SCAN+rVV10 is usually too narrow, so it needn't be nearer the real one than the gap without."], "values": {"formation_energy_eV_per_atom": -1.748, "energy_above_hull_meV_per_atom": 69, "cohesive_energy_eV_per_atom": 3.62, "band_gap_eV": 3.53, "gap_is_direct": true, "least_direct_gap_eV": 3.53, "density_g_per_cm3": 4.74, "volume_Å3_per_atom": 29.28, "magnetic_order": "none", "formation_energy_with_spin_orbit_eV_per_atom": -1.728, "band_gap_with_spin_orbit_eV": 3.41, "least_direct_gap_with_spin_orbit_eV": 3.41, "dimensions_of_bonding": 3, "is_polar": true, "nearest_neighbours_Å": {"Li–Br": 2.67, "La–Br": 2.96, "Tl–Br": 3.19}, "neighbours": {"Li1": "6 Br (3 at 2.67 and 3 at 2.80 Å) [LiBr₆ octahedron, angles 84 to 95°]", "Li2": "6 Br (3 at 2.70 and 3 at 2.80 Å) [LiBr₆ octahedron, angles 83 to 96°]", "Tl": "6 Br (3 at 3.19 and 3 at 3.43 Å)", "La": "6 Br at 2.96 Å [LaBr₆ octahedron, angles 77 to 107°]", "Br1": "2 Li at 2.67 and 2.80 Å, 1 La at 2.96 Å and 1 Tl at 3.19 Å", "Br2": "2 Li at 2.70 and 2.80 Å, 1 La at 2.96 Å and 1 Tl at 3.43 Å"}, "shortest_distances_of_other_pairs_Å": {"Li–La": 3.83}, "lowest_mixture_of_other_formulas": [{"formula": "LiBr", "space_group": "Fm-3m", "share_of_atoms": 0.4, "formation_energy_eV_per_atom": -1.736, "structure_is_from": "the Materials Project"}, {"formula": "Tl2LaBr5", "space_group": "Pnma", "share_of_atoms": 0.4, "formation_energy_eV_per_atom": -1.655, "structure_is_from": "Alexandria"}, {"formula": "LaBr3", "space_group": "P6_3/m", "share_of_atoms": 0.2, "formation_energy_eV_per_atom": -2.301, "structure_is_from": "the Materials Project"}], "energy_above_that_mixture_meV_per_atom": 69}, "structure": {"cell": {"a": 7.306, "c": 19.002}, "sites": [["Li", "3a", 0, 0, 0], ["Li", "3a", 0, 0, 0.4924], ["Tl", "3a", 0, 0, 0.2197], ["La", "3a", 0, 0, 0.6939], ["Br", "9b", 0.004, 0.574, 0.2533], ["Br", "9b", 0.0425, 0.332, 0.0851]], "relaxed_in": "r²SCAN+rVV10", "before_relaxation": {"source": "a calculated one from the Alexandria database", "space_group": "R3", "cell": {"a": 7.42, "c": 19.897}, "sites": [["Li", "3a", 0, 0, 0], ["Li", "3a", 0, 0, 0.4933], ["Tl", "3a", 0, 0, 0.2116], ["La", "3a", 0, 0, 0.6925], ["Br", "9b", 0.0062, 0.5817, 0.2586], ["Br", "9b", 0.0308, 0.3342, 0.0882]]}}, "notes_on_the_results": {"notes": ["Through its 6 Br, Li1 shares a face with 1 Tl, edges with 3 La, and corners with 6 Li (Li–Br–Li 141 to 157°) and 3 Tl. Through its 6 Br, Li2 shares a face with 1 La, edges with 3 Tl, and corners with 6 Li (Li–Br–Li 141 to 157°) and 3 La. Through its 6 Br, Tl shares a face with 1 Li, edges with 3 Li, and corners with 3 Li and 6 La. Through its 6 Br, La shares a face with 1 Li, edges with 3 Li, and corners with 3 Li and 6 Tl.", "The formation energy is relative to bcc Li, hcp Tl, double hcp La and solid Br₂.", "No moments survive from a start with parallel spins.", "The band gap is direct, at a point near k = (0.13, 0.03, 1.49). The conduction bands are as low at the zone-boundary point k = (0.5, 0, 0.5), to within 0.01 eV. Here k is in the reciprocal axes of the conventional cell."], "on_the_method": {"known_error": "On compounds with a large volume per atom in our tests, it missed measured formation enthalpies by 0.06 eV per atom and volumes by 1.7% on average. Its competing phases and elements may have used any of our builds. Put on one zero, their energies agreed within 0.13 meV per atom in nine of ten, but about one magnetic run in fifty ended in another state."}}, "run_times": {"relaxation_and_ground_state": ["The learned potential PET-MAD, first guess at the structure, which DFT may not use (10 atoms): 11 s on 4 vCPUs (AMD EPYC).", "Our DFT code, r²SCAN+rVV10 single point, 2 runs (10 atoms): 11 s (25 k-points) and 21 s (3×3×3 k-mesh, spin-polarised) on 4 vCPUs (Intel Xeon).", "Our DFT code, r²SCAN+rVV10 relaxation (10 atoms, 3×3×3 k-mesh, 8 steps): 33 s on 4 vCPUs (Intel Xeon).", "Our DFT code, r²SCAN+rVV10 relaxation (10 atoms, 5×5×5 k-mesh, 2 steps): 7 s on 16 vCPUs (Intel Xeon).", "Our DFT code, r²SCAN+rVV10 single point with band energies (10 atoms, 50 k-points, bands at 42 k-points): 11 s on 16 vCPUs (Intel Xeon).", "Our DFT code, r²SCAN+rVV10 single point with band energies, 2 runs (10 atoms, 50 k-points): 28 s (bands at 24 k-points) and 36 s (bands at 30 k-points) on 4 vCPUs (Intel Xeon).", "Our DFT code, r²SCAN+rVV10+SOC single point with band energies, 2 runs (10 atoms, 25 k-points): 8 s (with a search for the band edges over many further k-points) and 12 s (bands at 9 k-points) on 16 vCPUs (Intel Xeon).", "Together these used 19 vCPU-minutes."]}}